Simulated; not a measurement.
{"fragment": "SiH3SiH2", "formula": "Si2H5", "covered_by": "Cl*, 14 in the cell, or 9.1 a nm²", "face": "NbSi₂(10-12)", "about": "Part of a network of reactions for the thermal atomic layer deposition of NbSi2 on itself. The slab was cut from the crystal at rev-vdW-DF2's lattice (a = 4.810, c = 6.607 Å), and is 7.6 Å thick, with its lowest 52% of atoms held and Si outermost. In rev-vdW-DF2 it had the lowest surface energy, by only 1 to 3%, of 24 endings of 6 low-index faces that aren't polar, each in its smallest cell, at chemical potentials midway between those of the film's equilibria with its two neighbouring solids. In rev-vdW-DF2's tests of this slab with Cl, CO and an adatom, a finer k-mesh than the energies' moved an energy of adsorption by up to 0.006 eV (0.5%), a wider cell (where the site was the same) by 0.01 eV (1.0%), and more held layers by 0.03 eV (2.5%), where the percentages are of those energies' mean size.", "method": "Plane-wave PAW DFT in our DFT code. rev-vdW-DF2 made the structures and vibrations, from starts that learned potentials proposed, and r²SCAN+rVV10, optB88-vdW and RPBE are single points on those structures. optB88-vdW is close kin to rev-vdW-DF2, so their agreement shows little. RPBE has no dispersion, so it binds large fragments too weakly, to the slab and to each other. A star marks what is adsorbed. Energies are electronic, with no zero-point energy unless they say so. PET-MAD ran with D3 dispersion. The slab is Nb27Si60, with its lowest 45 atoms held, in a cell of 1.53 nm² by 25 Å, with a dipole correction. Its k-mesh is 2×2 shifted for structures and 3×3 shifted for energies, which are extrapolated from a Gaussian smearing of 0.2 eV. Each energy had a search for lower electronic states. rev-vdW-DF2's also tested for a magnet, and the other methods have spin only where it found one. In a bond or a structure the slab's atoms are marked (s) and the layer's (l), and z is from the slab's highest atom under the layer alone. Atoms count as bonded within 1.22 times the sum of their covalent radii plus 0.1 Å, and hollows of different stacking aren't told apart. Wavenumbers are with the slab held still, so by the reduced mass the stretch of a bond to one of its atoms is too low, by up to about half where that atom is much the lighter. The layer is held still too, so the stretch of a heavy atom's bond to one of its light atoms can be several times too low. The layer's copies are spectators, and whatever the equation names is added to them. Every structure has that same count, which stay whole on the slab but are arranged anew, and its energy is taken against the layer alone, as its own search arranged it, which needn't be the lowest way. What is added can squeeze the spectators into the rest of a small cell, which can cost more than on a wide face at this coverage. Only a metal atom that is added, bare or in a complex, may bond to spectators, and not if one of its ligands is their like. Any other bond to one counts as another species, and so as another step. Whether such a layer would form, or last at a process's temperature, isn't tested here.", "the_layer_alone_in_rev-vdW-DF2": {"copies_by_their_bonds": {"Cl to 1 Nb and 1 Si": 9, "Cl to 1 Si": 4, "Cl to 2 Nb": 1}, "it_rebuilds_the_face": "It moves atoms of the slab by up to about 1.6 Å."}, "known_errors": ["Against 9 binding energies of H, O and small molecules on Ru, Rh and Ir, derived from measurements, the mean absolute error was 0.33 eV (29% of the mean size) in rev-vdW-DF2, 0.49 (43%) in r²SCAN+rVV10, 0.33 (29%) in optB88-vdW and 0.29 (25%) in RPBE. In rev-vdW-DF2, all of them were too strong. RPBE's error is mostly that of NH₃ and two alkanes, which it binds too weakly or not at all. In rev-vdW-DF2, 7 differences between them of over 0.2 eV (0.61 on average) were 25% off, and 100% had the right sign. So rev-vdW-DF2 missed our pass mark (0.2 eV and 25%, with differences under 50% off and 85% right in sign). Trends between faces are barely tested. No measured case had a halogen, a precursor or a large ligand, or was on Mo or a compound.", "That check is of clean faces. Among spectators only two values were checked, water's binding among O on Ru and CO's barrier to burning among O on Rh (with 0.44 of a layer, against the measured 0.5), and the mean absolute error was 0.18 eV (20% of the mean size) in rev-vdW-DF2, 0.33 (37%) in r²SCAN+rVV10, 0.18 (21%) in optB88-vdW and 0.27 (30%) in RPBE. These are too few for a pass.", "A lower arrangement may exist. A fragment that is no step's reactant has seldom had such a start.", "Of 161 random states and tops on covered faces, a search twice as long from another seed found one lower by over 0.1 eV for 29 (18%), by 1.12 eV at most, and only a higher one for 25. It found one for 1 of the 2 that had none.", "In 14 random cases with no spin in the narrower cells, VASP's r²SCAN+rVV10 gave the saddles' heights over their two ends within 0.008 eV of this program's on average (1.0% of their mean size), and 0.04 eV at worst."], "search": "The learned potential PET-MAD relaxed 118 starts, and then 64 changes to the lowest. One more had DFT's state on the clean face, held while the spectators settled. Some were set aside, as a spectator rose out of contact with the slab (22 starts); it bonded to a spectator (10 starts); it broke up (5 starts); one of the slab's atoms left its site (3 starts). Another learned potential relaxed the lowest again. DFT relaxed 6 of the proposed structures.", "reaction": "2 SiH4(g) → SiH3SiH2* + 1.5 H2(g)", "its_energy_eV": {"covered": {"rev-vdW-DF2": 0.0, "r²SCAN+rVV10": 0.21, "optB88-vdW": 0.11, "RPBE": 1.05, "range": "1.05 eV, 307% of their mean size (0.21 eV without RPBE)", "signs": "too near zero to tell"}, "clean": {"rev-vdW-DF2": -1.43, "r²SCAN+rVV10": -1.53, "optB88-vdW": -1.04, "RPBE": -0.49}}, "rise_from_the_clean_face_eV": {"r²SCAN+rVV10": 1.74, "optB88-vdW": 1.14, "RPBE": 1.54, "signs": "agree"}, "in_rev-vdW-DF2": {"bonded": "Si to 2 Nb and 2 Si; H to 1 Nb (×2)", "bonded_on_the_clean_face": "Si to 1 Nb and 2 Si; H to 1 Nb (×3); Si to 2 Nb and 2 Si", "bonds_to_the_slab_Å": {"Si1–Si(s)": [2.47, 2.56], "Si1–Nb(s)": [2.68, 2.69], "H2–Nb(s)": [1.92], "H3–Nb(s)": [1.89]}, "own_bonds_Å": {"Si1–H2": 1.75, "Si1–H3": 1.61, "Si1–Si4": 2.36, "Si4–H5": 1.49, "Si4–H6": 1.49, "Si4–H7": 1.49}, "bader_charge_e": -0.21, "bader_charges_e": {"Si1": 0.58, "H2": -0.48, "H3": -0.56, "Si4": 2.15, "H5": -0.63, "H6": -0.64, "H7": -0.64}, "work_function_eV": {"the_layer_alone": 5.21, "with_it": 5.25}, "wavenumbers_cm-1": "74 84 167 186 236 265 449 500 518 541 734 823 896 917 937 1345 1381 1518 2155 2173 2180", "to_the_nearest_spectators_Å": ["H3–Cl(l) 2.42", "H2–Cl(l) 2.95", "Si1–Cl(l) 3.13"], "structure_Å": "Si1 0.00 0.00 0.39; H2 0.47 1.68 0.23; H3 1.52 -0.54 0.43; Si4 -0.20 -0.08 2.74; H5 -0.28 1.31 3.26; H6 -1.42 -0.86 3.10; H7 1.01 -0.77 3.28; Nb(s) 0.35 1.68 -1.68; Nb(s) 1.68 -1.16 -1.35; Si(s) -2.09 0.69 -0.91; Si(s) -0.63 -2.16 -0.63; Cl(l) 2.63 -2.69 0.55; Cl(l) 0.74 4.48 1.10; Cl(l) -2.89 1.01 1.07"}, "doubts": ["Some of these results are doubtful; see the notes after them."], "notes_on_the_results": {"doubts": ["SiH3SiH2*, with the layer, moves an atom of the slab by about 1.6 Å, so it doesn't simply lie on the face as that was cut.", "In rev-vdW-DF2 1 of 6 starts of SiH3SiH2* didn't stay as they were. The lowest of those became SiH2SiH2* + H*, 1.01 eV above the given state, which may be short-lived.", "In rev-vdW-DF2 1 of 6 starts of SiH3SiH2* on the clean face didn't stay as they were. The lowest of those became SiH2SiH2* + H*, 0.20 eV above the given state, which may be short-lived."]}, "run_times": ["a search for a fragment's layers with the learned potential PET-MAD (107 atoms): 3,596 s on 16 vCPUs (AMD EPYC).", "anneals by molecular dynamics, and relaxations with a learned potential, and not DFT (101 atoms): 86 s on one shared H100.", "relaxations with a learned potential, and not DFT, 2 runs (101 to 108 atoms): 1 s each on one shared H100.", "rev-vdW-DF2 relaxation of a slab in our DFT code, 11 runs (101 to 108 atoms): 80 to 273 s each on 16 vCPUs (AMD EPYC, Intel Xeon).", "rev-vdW-DF2 single point on a slab in our DFT code, with a search for lower electronic states, 5 runs (101 to 108 atoms): 35 to 270 s each on 16 vCPUs (AMD EPYC, Intel Xeon).", "a search for a fragment's poses with the learned potential PET-MAD (94 atoms): 173 s on 16 vCPUs (AMD EPYC).", "a search for a fragment's poses among spectators with the learned potential PET-MAD (108 atoms): 753 s on 16 vCPUs (AMD EPYC).", "a search for spectators' places around a held fragment with the learned potential PET-MAD (108 atoms): 395 s on 16 vCPUs (AMD EPYC).", "r²SCAN+rVV10 single point on a slab in our DFT code, with a search for lower electronic states, 2 runs (101 to 108 atoms): 154 to 215 s each on 16 vCPUs (AMD EPYC, Intel Xeon).", "optB88-vdW single point on a slab in our DFT code, with a search for lower electronic states, 2 runs (101 to 108 atoms): 52 to 78 s each on 16 vCPUs (AMD EPYC).", "RPBE single point on a slab in our DFT code, with a search for lower electronic states, 2 runs (101 to 108 atoms): 27 to 52 s each on 16 vCPUs (AMD EPYC).", "rev-vdW-DF2 force constants of an adsorbate by finite differences in our DFT code, 2 runs (108 atoms): 295 to 311 s each on 16 vCPUs (AMD EPYC)."]}